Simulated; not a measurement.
{"formula": "Pd6AuH3", "space_group": "P1", "property": "orbital make-up of the electronic states", "method": {"name": "r²SCAN, with Löwdin's projections of the states", "program": "our DFT code", "known_error": "In our tests on 61 crystals, our DFT code and VASP agreed within 0.05 eV on a centre and 1 point on a share nine times in ten, but another choice of orbitals often changes a share by 10 to 60% of itself, and typically moves a centre by 0.1 eV, or by 0.3 for an early metal's d and 0.7 for a metal's p."}, "notes": ["Our DFT code projects the states on free atoms' orbitals, made orthogonal by Löwdin's method, and our own script averages over energy, so counts and shares are approximate.", "A shell's centre is the mean energy of the middle 80% of its filled states, over all its element's atoms, and its marks are the means around their 10% and 90% points. Its count includes its share of the bonds, so a formally empty shell has one too.", "Energies are from the Fermi level, and states are counted down to −12 eV. A shell may have gaps between its marks, so its centre is a mean and needn't be a level. Weight in a distant band can pull a mark far out, and the centre too.", "Densities of states are of both spins, and are converged to about 5%, except beside narrow peaks and in dips. Those at the Fermi level are averaged over about 0.1 eV, so beside a steep edge they take in its tail.", "The rest of the states lies in shells that aren't named, such as most elements' outer s, or in no orbital, as between the atoms. Most metals' empty p shells aren't projected on, so their neighbours' counts and shares take in part of that weight.", "These states are calculated without spin–orbit coupling, which would split Au 5d."], "values": {"filled_shells": {"Pd 4d": {"electrons_per_atom": 9.3, "centre_eV": -2.34, "lower_mark_eV": -4.8, "upper_mark_eV": -0.6}, "Au 5d": {"electrons_per_atom": 9.7, "centre_eV": -3.76, "lower_mark_eV": -4.9, "upper_mark_eV": -1.2}, "H 1s": {"electrons_per_atom": 1.0, "centre_eV": -7.35, "lower_mark_eV": -8.7, "upper_mark_eV": -3.4}}, "states_at_the_fermi_level_per_eV_per_atom": 0.28, "mean_states_per_eV_per_atom_in_ranges_from_the_fermi_level": {"−1.5 to 0 eV": 1.32, "−0.3 to 0 eV": 0.57, "0 to 0.3 eV": 0.24, "0 to 1.5 eV": 0.22}, "shares_at_the_fermi_level_percent": {"Pd 4d": 72, "H 1s": 5, "Au 5d": 4, "the rest": 19}, "states_at_the_fermi_level_per_eV_per_atom_of_its_element": {"Pd 4d": 0.33, "Au 5d": 0.12, "H 1s": 0.049}}, "structure": {"cell": {"a": 4.993, "b": 4.938, "c": 5.006, "alpha": 99.54, "beta": 99.35, "gamma": 99.49}, "sites": [["Pd", "1a", 0, 0, 0], ["Pd", "1a", 0.124, 0.2618, 0.5577], ["Pd", "1a", 0.2887, 0.5539, 0.1534], ["Pd", "1a", 0.4076, 0.8514, 0.7077], ["Pd", "1a", 0.7054, 0.404, 0.8436], ["Pd", "1a", 0.8485, 0.6974, 0.4215], ["Au", "1a", 0.5634, 0.1255, 0.2806], ["H", "1a", 0.3597, 0.5124, 0.812], ["H", "1a", 0.7402, 0.7639, 0.7423], ["H", "1a", 0.9684, 0.661, 0.0984]], "relaxed_in": "r²SCAN", "starting_structure": "a calculated one from the Alexandria database"}, "ground_state": {"method": "r²SCAN", "program": "our DFT code", "energy_above_hull_meV_per_atom": 0, "magnetic_order": "none"}, "notes_on_the_results": {"notes": ["Within 1.5 eV of the Fermi level the density of states, per eV and atom and averaged over about 0.1 eV, is highest (1.88) at −0.55 eV. Within 1.5 eV of the Fermi level it is lowest (0.21) at +0.80 eV."]}, "run_times": {"this_property": ["Our DFT code, r²SCAN single point with density of states (10 atoms, 8×8×8 k-mesh, 14×14×14 k-mesh for the density of states): 3.3 min on 16 vCPUs (Intel Xeon)."]}}